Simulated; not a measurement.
{"series": "Loss of NH2 from Sb(NH2)Z2 as a radical, in the gas", "what_changes": "the ligand Z, which stays", "about": "These values are gathered from the members' own records, and the series may have further members that aren't given here. A pair of members is compared in the methods that have both. The methods disagree on it if two put it in opposite orders, each by more than any stated margin, and it's otherwise too close to tell if one is within that margin. Signs are counted likewise. A percentage is null where the mean size is within the margin. Agreement between methods doesn't show that they're right.", "quantities": [{"quantity": "the reaction's enthalpy at 298 K, in kJ/mol", "methods_and_checks": ["Single points, in Gaussian bases, on PBE0-D3(BJ) structures, with shared vibrational and spin–orbit terms. CCSD(T) is in a triple-zeta basis, with MP2's correction to quadruple zeta. A member may never have been made. The check that follows covers only the members that are marked as within it. On 36 measured main-group bond enthalpies (nearly all to H, halogens or alkyls, and none of them to Ga or In), ωB97M-V is off by a mean of 10 kJ/mol (3.1%), and passes the marks that were set beforehand."], "members": [{"member": "SbH2(NH2) (Z = H)", "ωB97M-V": 253.4, "PBE0-D3(BJ)": 248.3, "r²SCAN-D4": 237.5, "ωB97M(2)": 260.2, "CCSD(T)": 251.1}, {"member": "SbMe2(NH2) (Z = Me)", "ωB97M-V": 275.4, "PBE0-D3(BJ)": 267.6, "r²SCAN-D4": 258.6, "ωB97M(2)": 282.4, "CCSD(T)": 273.3}, {"member": "SbCl2(NH2) (Z = Cl)", "ωB97M-V": 281.8, "PBE0-D3(BJ)": 275.3, "r²SCAN-D4": 268.2, "ωB97M(2)": 289.6, "CCSD(T)": 280.5}, {"member": "Sb(NH2)3 (Z = NH2, amido)", "ωB97M-V": 288.6, "PBE0-D3(BJ)": 280.1, "r²SCAN-D4": 272.6, "ωB97M(2)": 295.8, "CCSD(T)": 287.8}], "agreement": {"margin": 4.0, "all methods": {"on_each_member's_sign": {"agree": 4, "disagree": 0}, "on_each_pair's_order": {"agree": 6, "disagree": 0}}, "PBE0-D3(BJ) against ωB97M-V": {"on_each_member's_sign": {"agree": 4, "disagree": 0}, "on_each_pair's_order": {"agree": 6, "disagree": 0}, "mean_difference": -6.97, "mean_absolute_difference_as_percent_of_the_mean_size": 2.5, "mean_absolute_difference_in_changes_between_members_as_percent_of_their_mean_size": 10.3}, "r²SCAN-D4 against ωB97M-V": {"on_each_member's_sign": {"agree": 4, "disagree": 0}, "on_each_pair's_order": {"agree": 6, "disagree": 0}, "mean_difference": -15.6, "mean_absolute_difference_as_percent_of_the_mean_size": 5.7, "mean_absolute_difference_in_changes_between_members_as_percent_of_their_mean_size": 8.7}, "ωB97M(2) against ωB97M-V": {"on_each_member's_sign": {"agree": 4, "disagree": 0}, "on_each_pair's_order": {"agree": 6, "disagree": 0}, "mean_difference": 7.2, "mean_absolute_difference_as_percent_of_the_mean_size": 2.6, "mean_absolute_difference_in_changes_between_members_as_percent_of_their_mean_size": 2.9}, "CCSD(T) against ωB97M-V": {"on_each_member's_sign": {"agree": 4, "disagree": 0}, "on_each_pair's_order": {"agree": 6, "disagree": 0}, "mean_difference": -1.62, "mean_absolute_difference_as_percent_of_the_mean_size": 0.6, "mean_absolute_difference_in_changes_between_members_as_percent_of_their_mean_size": 4.7}}}, {"quantity": "the length of the bond that breaks, in Å", "methods_and_checks": ["Relaxed in PBE0-D3(BJ), in the DFT code. On 33 measured gas-phase bond lengths, PBE0-D3(BJ) is off by a mean of 0.009 Å (0.5%), and passes the marks that were set beforehand."], "members": [{"member": "SbH2(NH2) (Z = H)", "PBE0-D3(BJ)": 2.038}, {"member": "SbMe2(NH2) (Z = Me)", "PBE0-D3(BJ)": 2.039}, {"member": "SbCl2(NH2) (Z = Cl)", "PBE0-D3(BJ)": 1.997}, {"member": "Sb(NH2)3 (Z = NH2, amido)", "PBE0-D3(BJ)": 2.031}]}]}